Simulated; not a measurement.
{"formula": "GaAlSb2", "space_group": "P-4m2", "property": "a dopant's or impurity's charge states, levels and formation energy", "of": {"defect": "Sn on Ga's site"}, "series": ["Guests on Ga's site in GaAlSb2 (P-4m2)", "Sn on Ga's site in different crystals"], "results": {"r²SCAN+rVV10": {"method": {"name": "r²SCAN+rVV10 supercell at one k-point, searched from several starting structures in PBEsol, corrected for its size, and set against HSE06's band edges, with the energies of the states that are stable or nearly so from a larger supercell of 96 atoms at four k-points", "program": "VASP 6.6.1 for the supercells and the alignment of the band edges, and our DFT code for the host's permittivities, gap in HSE06 and competing phases, with our own scripts for the search, the relaxations and the size correction", "known_error": "As it's run here, 16 levels of single donors were 0.12 eV from measured ones on average, or 39% of their mean depth. It gave no value for 4 more, which may be the harder ones. The tests of the method as it's run here weren't blind: the calculation, and our rules for which values count, were refined after results on those cases had been seen, though nothing was fitted to them. With earlier builds and no larger supercell, a blind test missed our pass mark on 20 donors, whose depths were 0.15 eV from measured ones on average (75% of the mean depth). Formation energies were checked only for 8 interstitial 3d metals in Si, and were 0.43 eV (16%) from measured ones on average, and mostly too low.", "formation_energies": "They are VASP's, all lowered by 0.01 eV, which is our DFT code's difference from it on single points at a charge of +1, each with its own elements. That is because VASP's PAW files here are lighter."}, "values": {"host_band_gap_in_HSE06_eV": 1.09, "stable_charges": [1, 0], "transition_levels": [{"charges": "+1/0", "rests_on": "a hydrogen-like model with r²SCAN's band mass", "above_valence_band_eV": 1.08, "below_conduction_band_eV": 0.01, "kind": "shallow donor"}], "formation_energy_with_fermi_level_at_valence_band_top_eV": {"+1": -0.28, "0": 0.8, "-1": 2.33}, "formation_energy_with_fermi_level_in_mid_gap_eV": 0.27, "growth_for_these_energies": {"favours_the_defect": "most", "chemical_potentials_from_elements_at_0_K_eV": {"Sn": -0.01, "Ga": -0.41}, "in_equilibrium_with": ["elemental Sb", "solid Sn₄Sb₃ (structure by analogy)", "solid GaSb from the Materials Project"]}}, "bader_charges": {"method": "Bader's partition of r²SCAN+rVV10's density in our DFT code, on VASP's structures and spins, in units of e. They are usually much smaller than formal charges.", "by_the_cell's_charge": {"+1": {"guest": 0.4, "atom_that_it_replaces": 0.4, "nearest_neighbours": [{"element": "Sb", "count": 4, "mean_charge": -1.03, "in_the_perfect_crystal": -1.12}]}}}, "second_code": {"method": "Our DFT code repeated the stable states in r²SCAN+rVV10 as single points on VASP's structures and spins, with its own PAW files and its own energies of the elements. It then searched each for a lower electronic state, with the spin free and the atoms held. The structures, the band edges, any change in a larger supercell and any hydrogen-like estimate are taken from the first calculation, so those aren't checked.", "formation_energy_from_the_elements_in_mid_gap": {"VASP_eV": 0.68, "dft_eV": 0.67, "difference_as_percent": -2.2}, "search_by_charge": {"+1": "It found no state more than 0.05 eV lower."}}}, "HSE06": {"method": {"name": "HSE06 supercell at one k-point, with the atoms relaxed from where r²SCAN+rVV10 left them after a search in PBEsol, and corrected for its size, with r²SCAN+rVV10's changes of energy in a larger supercell of 96 atoms at four k-points", "program": "Our DFT code, after the semilocal runs in VASP 6.6.1, with our own scripts for the search, the relaxations and the size correction", "known_error": "As it's run here, 19 levels of single donors were 0.10 eV from measured ones on average, or 32% of their mean depth. It gave no value for 1 more, which may be the harder ones. The tests of the method as it's run here weren't blind: the calculation, and our rules for which values count, were refined after results on those cases had been seen, though nothing was fitted to them. With an earlier build of VASP, no larger supercell and the atoms held, a blind test missed our pass mark on 20 donors, whose depths were 0.13 eV from measured ones on average (59% of the mean depth)."}, "values": {"host_band_gap_eV": 1.09, "stable_charges": [1, 0], "transition_levels": [{"charges": "+1/0", "rests_on": "a hydrogen-like model with r²SCAN's band mass", "above_valence_band_eV": 1.08, "below_conduction_band_eV": 0.01, "kind": "shallow donor"}]}}, "DD-RSH-CAM": {"method": {"name": "DD-RSH-CAM supercell at one k-point, with the atoms relaxed from where r²SCAN+rVV10 left them after a search in PBEsol, and corrected for its size, with r²SCAN+rVV10's changes of energy in a larger supercell of 96 atoms at four k-points", "program": "Our DFT code, after the semilocal runs in VASP 6.6.1, with our own scripts for the search, the relaxations and the size correction", "known_error": "As it's run here, 20 levels of single donors were 0.15 eV from measured ones on average, or 50% of their mean depth, and mostly too deep. The tests of the method as it's run here weren't blind: the calculation, and our rules for which values count, were refined after results on those cases had been seen, though nothing was fitted to them. With an earlier build of VASP, no larger supercell and the atoms held, a blind test missed our pass mark on 17 donors, whose depths were 0.19 eV from measured ones on average (79% of the mean depth)."}, "values": {"host_band_gap_eV": 1.16, "stable_charges": [1, 0], "transition_levels": [{"charges": "+1/0", "rests_on": "a hydrogen-like model with r²SCAN's band mass", "above_valence_band_eV": 1.15, "below_conduction_band_eV": 0.01, "kind": "shallow donor"}]}}}, "agreement": "The functionals r²SCAN+rVV10, HSE06 and DD-RSH-CAM agree that this defect can turn positive (a donor level), and that it is stable at a charge of +1 and 0. A level counts here however deep it is, and needn't dope the crystal. The one level that can be compared is (+1/0): r²SCAN+rVV10, HSE06 and DD-RSH-CAM make it shallow by the same hydrogen-like model, and differ by under 1% of the gap. These results aren't independent: the hybrids start from r²SCAN+rVV10's structures and spins, or from each other's, and try no other charge, and r²SCAN+rVV10 takes HSE06's band edges.", "formation_energy_from_the_elements_in_mid_gap": {"about": "The guest comes from its element at 0 K, and any atom that it replaces returns to its own, so no compound limits their chemical potentials. The Fermi level is in the middle of HSE06's gap, and each method has its own lowest charge there. The elements have r²SCAN's structures and magnetic orders in each method, but for weak moments and moves worth under 0.05 eV, and any change that r²SCAN found in a larger supercell is added in each. Unless it's noted otherwise, the r²SCAN and rev-vdW-DF2 values are VASP's, shifted by our DFT code's difference from it on single points in r²SCAN. The HSE06 value comes from the same code and supercells as its levels, with no dispersion forces. The rev-vdW-DF2 value comes from single points in VASP on r²SCAN's structures and spins, at each charge within 0.5 eV of the lowest in r²SCAN. HSE06's and rev-vdW-DF2's formation energies haven't been checked against measurements.", "r²SCAN+rVV10": {"program": "VASP, shifted towards our DFT code", "charge": 1, "energy_eV": 0.67}, "HSE06": {"program": "our DFT code", "charge": 1, "energy_eV": 0.79, "by_charge_with_fermi_level_at_valence_band_top_eV": {"+1": 0.24}}, "rev-vdW-DF2": {"program": "VASP, shifted towards our DFT code", "charge": 1, "energy_eV": 0.7}, "agreement": {"on_the_sign": "they agree", "spread_eV": 0.12, "spread_as_percent_of_the_mean_size": 17}}, "explaining_quantities": {"about": "These are for the first supercell, and the charges that came out stable, except those whose energy is only an estimate. Each functional relaxes from the last one's structure, and stops once it's predicted to gain under 8 meV more (16 in r²SCAN, after its first step), so distances may be a few hundredths of an Å off its own minimum, or still the last one's. One k-point can split bonds that should be equal, by as much as 6% for a soft centre in a narrow gap, and so a splitting of that size doesn't show a real distortion. A guest's move off its site may be false too. Orbitals are Kohn–Sham ones at the supercell's one k-point, which misses the band edges, and count from that functional's own valence-band top with no correction for the cell's charge, so they aren't transition levels. The nearest atoms needn't all be bonded.", "host_band_edges_on_r²SCAN+rVV10's_structure_with_the_mean_potentials_aligned": {"r²SCAN+rVV10": {"valence_band_top_eV": 0.0, "conduction_band_bottom_eV": 0.73}, "HSE06": {"valence_band_top_eV": -0.23, "conduction_band_bottom_eV": 0.86}}, "host_static_permittivity_in_r²SCAN_principal_values": [13.6, 13.6, 13.6], "r²SCAN+rVV10": {"moments_and_shares": "within VASP's atomic spheres", "nearest_atoms_of_the_replaced_atom_Å": {"Sb": [2.65, 2.65, 2.65, 2.65]}, "by_charge": {"+1": {"no_atom_moved_in_this_functional": true, "nearest_atoms_Å": {"Sb": [2.8, 2.8, 2.81, 2.81]}, "guest_off_its_site_Å": 0.01, "largest_move_of_a_host_atom_Å": 0.16, "the_cell's_moment_μB": 0, "highest_filled_orbital": {"eV": -0.22, "percent_on_the_guest": 1}, "lowest_empty_orbital": {"eV": 1.2, "percent_on_the_guest": 24}}}}, "HSE06": {"moments_and_shares": "Hirshfeld's and Voronoi's, in our DFT code", "nearest_atoms_of_the_replaced_atom_Å": {"Sb": [2.65, 2.65, 2.66, 2.66]}, "by_charge": {"+1": {"nearest_atoms_Å": {"Sb": [2.79, 2.79, 2.79, 2.8]}, "guest_off_its_site_Å": 0.01, "largest_move_of_a_host_atom_Å": 0.14, "the_cell's_moment_μB": 0, "highest_filled_orbital": {"eV": -0.26, "percent_on_the_guest": 1}, "lowest_empty_orbital": {"eV": 1.59, "percent_on_the_guest": 11}}}}, "DD-RSH-CAM": {"moments_and_shares": "Hirshfeld's and Voronoi's, in our DFT code", "nearest_atoms_of_the_replaced_atom_Å": {"Sb": [2.66, 2.66, 2.66, 2.66]}, "by_charge": {"+1": {"nearest_atoms_Å": {"Sb": [2.78, 2.79, 2.79, 2.79]}, "guest_off_its_site_Å": 0.01, "largest_move_of_a_host_atom_Å": 0.14, "the_cell's_moment_μB": 0, "highest_filled_orbital": {"eV": -0.25, "percent_on_the_guest": 1}, "lowest_empty_orbital": {"eV": 1.6, "percent_on_the_guest": 10}}}}}, "structure": {"host": {"relaxed_in": "r²SCAN+rVV10", "relaxed_by": "our DFT code", "cell": {"a": 4.338, "c": 6.129}, "sites": [["Ga", "1a", 0, 0, 0], ["Al", "1c", 0.5, 0.5, 0.5], ["Sb", "2g", 0, 0.5, 0.2487]], "starting_structure": "an ordered model of a disordered alloy, made by putting other elements into a structure from the Materials Project or the Crystallography Open Database and relaxing it with the learned potential PET-OMat"}, "defect_in_r²SCAN+rVV10": {"supercell_vectors_Å": [[-4.338, -8.677, -6.129], [4.338, -8.677, 6.129], [-8.677, 4.338, 6.129]], "the_16_nearest_atoms_from_the_guest_by_charge_Å": {"+1": [["Sb", 0.0, 2.29, 1.62], ["Sb", 0.0, -2.29, 1.62], ["Sb", -2.3, 0.0, -1.61], ["Sb", 2.31, 0.01, -1.6], ["Al", 2.17, -2.2, -3.08], ["Al", -2.17, 2.21, -3.09], ["Al", 2.17, 2.21, -3.08], ["Al", -2.17, -2.21, -3.09], ["Ga", 0.0, 4.38, -0.01], ["Ga", 0.0, -4.38, -0.01], ["Al", 2.22, 2.16, 3.11], ["Al", 2.22, -2.16, 3.11], ["Al", -2.21, -2.17, 3.11], ["Al", -2.21, 2.17, 3.11], ["Ga", -4.39, -0.01, 0.04], ["Ga", 4.39, 0.0, 0.05]]}}}, "notes": {"on all the methods": ["Charges from +1 to −1 were calculated, in a supercell of 48 atoms whose images lie 11.5 Å apart. There, at one mean-value k-point, away from Γ, VASP relaxed 35 defect structures with PBEsol, and then, with r²SCAN+rVV10, the best at each charge that the defect held. A relaxation stops, often at its first step in the second functional, once it is predicted to gain under 4 meV more in the first or 8 meV in the second (16 after its first step), and that gain is counted. One that runs out of steps may have up to 50 meV left. The size correction (after Kumagai and Oba) uses a static permittivity of 13.6. Of the structures in PBEsol, 20 began from random distortions, at charges of +1, 0 and −1. Where PBEsol left other forms near the best there, the lowest few were relaxed in r²SCAN+rVV10 too. Last, three in PBEsol began from the best structure of a nearby charge. That stage found no clearly lower state that is counted.", "Only the nearest neighbours are listed, so longer bonds may be left out.", "Every value leaves out spin–orbit coupling, which in r²SCAN+rVV10 narrows the host's gap by 0.21 eV (28%).", "The host was relaxed with its symmetry kept. On a coarser k-mesh that both codes took, VASP's gap with the supercell's PAW files differs from our DFT code's in HSE06 by +0.032 eV (+2.9%), and in DD-RSH-CAM by +0.132 eV (+11.2%). The conduction-band bottom is set by our DFT code's gap, so depths below it from VASP's cells would change by as much against VASP's own.", "DD-RSH-CAM's share of exact exchange comes from the electronic permittivity in r²SCAN, and wasn't made self-consistent. Fitted to the screening in the random-phase approximation on r²SCAN's bands, its inverse range is 1.15 Å⁻¹.", "The search can still miss a lower structure. In 91 settled defects of a random sample, twelve further random starting structures at each charge that they held lowered the least energy at some Fermi level by over 0.1 eV in 11, in r²SCAN's first supercell. The median of those falls was 0.4 eV (17% of the gap), and the largest 1.9 eV. Counting unstable charges too, 27 of 424 states fell by over 0.1 eV. This record's values include no such further random structures.", "To scale any error here, 0.1 eV is 9.1% of this crystal's gap in HSE06. The tests and other runs of ours that the methods' notes cite mostly used earlier builds of the programs."], "on r²SCAN+rVV10": ["Aligned by the mean electrostatic potential, HSE06's valence-band top lies 0.23 eV below r²SCAN+rVV10's, and its conduction-band bottom 0.13 eV above r²SCAN+rVV10's, whose gap is 0.73 eV with the supercell's settings. Unless it is said below, a deep level stays put while those edges move, so its depth changes by that edge's shift.", "With r²SCAN+rVV10, VASP also relaxed the states that are stable or nearly so in a larger supercell, of 96 atoms whose images lie 15.0 Å apart, and corrected them likewise. That changed their energies by 0.00 eV at +1. In that cell they and the perfect crystal were last relaxed with four k-points in place of one, which by itself changed their energies by up to 0.01 eV. One more state was run in that cell, but at a charge of 0 in a form that isn't r²SCAN+rVV10's stable one, a carrier that was held in the first cell didn't stay localised there by our test, which can be too strict, so its energy is less sure. The results include those changes, while the structures are the first cell's. Any other charge takes the change of the nearest one that was repeated. Counting from the valence-band top, the first cell alone gave (+1/0) shallow, about 0.01 eV from the conduction-band bottom by a hydrogen-like model.", "The level (+1/0) is shallow: no deeper state of its electron was found by a search that began in PBEsol, and a hydrogen-like model with a calculated band mass of 0.14 free-electron masses binds it by roughly 0.01 eV. No negative state was found to be stable in the gap (though the crossing (+1/−1) lies only 0.21 eV inside the conduction band).", "At a charge of +1, it has 4 Sb at 2.80 Å, where Ga had 4 Sb at 2.65 Å.", "At a charge of −1 it or the atoms near it can rearrange, but the best such structure that was found misses being stable by 0.43 eV where it comes nearest: it has 3 Sb at 2.84 Å, 2 Al at 3.19 Å and 1 Ga at 3.28 Å, where Ga had 4 Sb at 2.65 Å (of which 1 Sb is now 3.95 Å away), and lies 1.6 Å off the site.", "These energies put the crystal 4 meV per atom above its competing phases of other formulas, which is within the functional's error, so it is taken as level with them, which narrows the chemical potentials' range or fixes them.", "With the Fermi level less than 0.28 eV above the valence-band top its energy is below zero, so it would form until it had pushed the Fermi level back.", "The chemical potentials rest on energies at 0 K in r²SCAN+rVV10, by our DFT code, of the elements, the host and any competing phases, each relaxed within its symmetry and searched for lower magnetic states in small cells. Those phases were picked from lists of known and predicted crystals by earlier calculations and learned potentials' estimates, so one may have been missed. Unmeasured cells that seem to be only the host with a little of the guest weren't counted.", "The potentials depend on a compound of which our lists have no measured structure. If it isn't really so stable, the defect would usually cost less."], "on HSE06": ["Our DFT code then relaxed the perfect cell and three of the defect's structures in HSE06, on the same lattice but without dispersion forces. The perfect cell's atoms moved by up to 0.01 Å, which gained 0.00 eV, and the defect's structures were given the same moves beforehand. The valence-band top and the gap of 1.09 eV are HSE06's by our DFT code for the crystal's own cell, whose atoms were relaxed likewise, but on a k-mesh and with its symmetry kept. That hardly changed the gap.", "At each structure's end our DFT code searched for a lower electronic state, with the net spin free. The atoms were held in that search, so it can miss a state that is lower only once they have moved. For the states that count it found none more than 0.03 eV lower.", "With r²SCAN+rVV10, VASP also relaxed the states that are stable or nearly so in a larger supercell, of 96 atoms whose images lie 15.0 Å apart, and corrected them likewise. That changed their energies by 0.00 eV at +1. In that cell they and the perfect crystal were last relaxed with four k-points in place of one, which by itself changed their energies by up to 0.01 eV. One more state was run in that cell, but at a charge of 0 in a form that isn't r²SCAN+rVV10's stable one, a carrier that was held in the first cell didn't stay localised there by our test, which can be too strict, so its energy is less sure. HSE06 wasn't run in that cell, and its energies at those charges are given the same changes. Any other charge takes the change of the nearest one that was repeated.", "As the Fermi level rises through the gap, the defect's charge goes from +1 to 0. (+1/0) is shallow: no deeper state of its electron was found, and a hydrogen-like model with a calculated band mass of 0.14 free-electron masses binds it by roughly 0.01 eV. No negative state was found to be stable in the gap (though the crossing (+1/−1) lies only 0.20 eV inside the conduction band).", "Counting from the valence-band top, the study from r²SCAN+rVV10's energies, in the same gap, has (+1/0) shallow, about 0.01 eV from the conduction-band bottom by a hydrogen-like model.", "At a charge of +1, it has 4 Sb at 2.79 Å, where Ga had 4 Sb at 2.65 Å.", "At a charge of −1 it can rearrange, but the best such structure that was found misses being stable by 0.42 eV where it comes nearest: it has 3 Sb at 2.83 Å, 2 Al at 3.20 Å and 1 Ga at 3.28 Å, where Ga had 4 Sb at 2.65 Å (of which 1 Sb is now 3.92 Å away), and lies 1.6 Å off the site.", "The defect's own relaxation in HSE06 gained 0.00 eV at +1, 0.00 eV at 0 and 0.01 eV at −1.", "A shallow level's depth isn't the hybrid's own, since the model takes the mass and permittivity that the study in r²SCAN used."], "on DD-RSH-CAM": ["Our DFT code then relaxed the perfect cell and three of the defect's structures in DD-RSH-CAM, on the same lattice but without dispersion forces. The perfect cell's atoms moved by up to 0.02 Å, which gained 0.02 eV, and the defect's structures were given the same moves beforehand. The valence-band top and the gap of 1.16 eV are DD-RSH-CAM's by our DFT code for the crystal's own cell, whose atoms were relaxed likewise, but on a k-mesh and with its symmetry kept. That narrowed the gap by 0.01 eV. DD-RSH-CAM's share of exact exchange falls from 100% at short range to 8% at long range, which is the inverse of the crystal's electronic permittivity, and is half way between at 0.4 Å.", "At each structure's end our DFT code searched for a lower electronic state, with the net spin free. The atoms were held in that search, so it can miss a state that is lower only once they have moved. For the states that count it found none more than 0.03 eV lower.", "With r²SCAN+rVV10, VASP also relaxed the states that are stable or nearly so in a larger supercell, of 96 atoms whose images lie 15.0 Å apart, and corrected them likewise. That changed their energies by 0.00 eV at +1. In that cell they and the perfect crystal were last relaxed with four k-points in place of one, which by itself changed their energies by up to 0.01 eV. One more state was run in that cell, but at a charge of 0 in a form that isn't r²SCAN+rVV10's stable one, a carrier that was held in the first cell didn't stay localised there by our test, which can be too strict, so its energy is less sure. DD-RSH-CAM wasn't run in that cell, and its energies at those charges are given the same changes. Any other charge takes the change of the nearest one that was repeated.", "As the Fermi level rises through the gap, the defect's charge goes from +1 to 0. (+1/0) is shallow: no deeper state of its electron was found, and a hydrogen-like model with a calculated band mass of 0.14 free-electron masses binds it by roughly 0.01 eV. No negative state was found to be stable in the gap (though the crossing (+1/−1) lies only 0.11 eV inside the conduction band).", "Counting from the valence-band top, the study from r²SCAN+rVV10's energies, in HSE06's gap of 1.1 eV, has (+1/0) shallow, about 0.01 eV from the conduction-band bottom by a hydrogen-like model.", "At a charge of +1, it has 4 Sb at 2.79 Å, where Ga had 4 Sb at 2.66 Å.", "At a charge of −1 it can rearrange, but the best such structure that was found misses being stable by 0.24 eV where it comes nearest: it has 3 Sb at 2.82 Å, 2 Al at 3.20 Å and 1 Ga at 3.27 Å, where Ga had 4 Sb at 2.66 Å (of which 1 Sb is now 3.87 Å away), and lies 1.6 Å off the site.", "The defect's own relaxation in DD-RSH-CAM gained 0.01 eV at +1, 0.00 eV at 0 and 0.01 eV at −1.", "A shallow level's depth isn't the hybrid's own, since the model takes the mass and permittivity that the study in r²SCAN used."]}, "run_times": ["HSE06 single point, with a search for lower states, in our DFT code (48 atoms): 128 s on 8 vCPUs (AMD EPYC).", "HSE06 relaxation, with a search for lower states, in our DFT code, 4 runs (48 atoms): 73 to 480 s each on 8 vCPUs (AMD EPYC, Intel Xeon).", "HSE06 band edges of the host in our DFT code (4 atoms): 7 s on 16 vCPUs (AMD EPYC).", "HSE06 relaxation of the host's own cell in our DFT code (4 atoms): 20 s on 8 vCPUs (Intel Xeon).", "HSE06 band edges of the host in our DFT code (4 atoms): 28 s on 8 vCPUs (Intel Xeon).", "DD-RSH-CAM single point, with a search for lower states, in our DFT code (48 atoms): 149 s on 8 vCPUs (AMD EPYC).", "DD-RSH-CAM relaxation, with a search for lower states, in our DFT code, 4 runs (48 atoms): 109 to 376 s each on 8 vCPUs (AMD EPYC).", "DD-RSH-CAM band edges of the host in our DFT code (4 atoms): 7 s on 16 vCPUs (AMD EPYC).", "DD-RSH-CAM relaxation of the host's own cell in our DFT code (4 atoms): 11 s on 8 vCPUs (AMD EPYC).", "DD-RSH-CAM band edges of the host in our DFT code (4 atoms): 43 s on 8 vCPUs (Intel Xeon).", "HSE06 single point of a reference in our DFT code, 2 runs (2 to 4 atoms): 12 to 23 s each on 8 vCPUs (AMD EPYC).", "r²SCAN+rVV10 single point, with a search for lower states, in our DFT code, 2 runs (48 atoms): 40 to 51 s each on 8 vCPUs (AMD EPYC).", "r²SCAN+rVV10 single point of a reference in our DFT code, 2 runs (2 to 4 atoms): 6 to 7 s each on 8 vCPUs (AMD EPYC, Intel Xeon)."]}